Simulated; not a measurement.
{"formula": "Ca2MgRuO6", "space_group": "C2/m", "property": "plasma frequency and Fermi velocity", "method": {"name": "r²SCAN", "program": "The DFT code and BoltzTraP2 26.3.1", "known_error": "In our tests on 28 metals, its plasma frequencies missed the measured ones by 13% in the median and were mostly too high, most of all in the magnets Fe and FeSn, at 1.7 and 2.6 times the measured."}, "notes": ["BoltzTraP2 interpolated the bands from 476 irreducible k-points. The sums over the Fermi surface are at 300 K, without spin–orbit coupling. The plasma frequency is Drude's, unscreened. All electrons are taken to have one mean free path λ, which isn't calculated. Correlations that make electrons heavier are left out.", "These are the figures of the magnetic order that is given, and can change much with that order.", "The remaining notes are on the crystal's structure and ground state.", "Without a U, r²SCAN can turn an insulating oxide or halide with moments into a metal.", "r²SCAN can give a metal moments that are too large, or that the real one lacks, and can choose the wrong order."], "caution": "The crystal's structure or ground state is in some doubt; see the notes after the results.", "structure": {"cell": {"a": 9.355, "b": 5.443, "c": 5.477, "beta": 125.27}, "sites": [["Ca", "4i", 0.2494, 0, 0.7339], ["Mg", "2a", 0, 0, 0], ["Ru", "2d", 0, 0.5, 0.5], ["O", "4i", 0.2604, 0, 0.1675], ["O", "8j", 0.0511, 0.2552, 0.3108]], "relaxed_in": "r²SCAN", "starting_structure": "a calculated one from the Alexandria database"}, "values": {"plasma_frequency_eV": 1.51, "rms_fermi_velocity_1e5_m_per_s": 1.5, "resistivity_times_mean_free_path_1e-16_ohm_m2": 34.8, "lowest_plasma_frequency_eV": 1.43, "highest_plasma_frequency_eV": 1.57, "resistivity_times_mean_free_path_along_best_axis_1e-16_ohm_m2": 32.9, "resistivity_times_mean_free_path_along_worst_axis_1e-16_ohm_m2": 38.5, "spin_polarisation_of_current_percent": 100}, "ground_state": {"method": "r²SCAN", "program": "dft", "energy_above_hull_meV_per_atom": 19, "magnetic_order": "ferromagnetic"}, "notes_on_the_results": {"notes": ["The plasma frequency is 1.57 eV along b, 1.53 at 13° from c and 1.43 at 13° from the normal to the bc plane, with a root mean square of 1.51.", "The resistivity times λ is 32.9 × 10⁻¹⁶ Ω m² at 2° from c, 33.5 along b and 38.5 at 2° from the normal to the bc plane, with a harmonic mean of 34.8.", "The mean plasma frequency is 1.51 eV for the majority spin and 0.00 eV for the minority spin, which add in squares. In these sums the two spins have 0.44 and 0.00 states per eV and atom. With one relaxation time, the current's spin polarisation is 100%, in favour of the majority spin.", "The remaining notes are on the crystal's structure and ground state.", "The crystal lies 19 meV per atom above another structure of this formula, one from Alexandria in space group P2_1/c.", "The ground state leaves out spin–orbit coupling, which is strong on Ru, and can change or remove the moments, and with them the order and any gap."]}, "run_times": {"this_property": ["r²SCAN single point with band energies, 3 runs (10 atoms, 972 k-points, spin-polarised): from 29 s (bands at 205 k-points) to 36 s (bands at 320 k-points) on 16 vCPUs (AMD EPYC), summing to 94 s.", "BoltzTraP2, band interpolation and Boltzmann transport, 2 runs (10 atoms, 3 bands): 4 s (205 irreducible k-points) and 4 s (476 irreducible k-points) on 4 vCPUs (AMD EPYC).", "Together these used 26 vCPU-minutes."]}}